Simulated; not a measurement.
{"material": "Na(110) on TiO₂-ended SrTiO₃(001) (cubic perovskite structure)", "family": "metal films on oxides and halides", "design": {"metal": "Na(110)", "substrate": "SrTiO3(001):TiO2"}, "interface": "Na(110) on TiO₂-ended SrTiO₃(001) (cubic perovskite structure)", "metal_structure": "bcc", "model": "A clean film on a clean face, at 0 K. It is strained to a common cell with at least six of its atoms to a layer, and never to a smaller one or a multiple of that, even where the two lattices match, so it usually meets the face at many different sites. The work of adhesion is the work to part them, or twice the metal's surface energy if that is less. The contact angle follows from it by the Young–Dupré equation.", "method": "r²SCAN+rVV10 with PAW at 450 eV, in the DFT code. The learned potential PET-MAD searched for the face's reconstruction and the film's placing, and DFT relaxed the lowest that it found, with the ceramic's lower half held and the film's outer layers rigid. There is no dipole correction. Each material's crystal and surface energy, and an insulator's band edges, were calculated once beforehand, and aren't among this design's timed runs.", "check_against_measurements": {"summary": "The work of adhesion was compared with published wetting, mostly read at second hand (Harding 1970, Ogino 1973, Li 1992, Gladkikh 2015, and others). Nearly all is of liquid drops, whose works were divided by 0.78, the median ratio of the liquids' measured tensions to the calculated surface energies. On 46 pairs, changes were 0.73 J/m² off, against 0.84 for predicting none, but changes of substrate alone were no better than predicting none, and Fe, Co and Ni on silica came out about 1 J/m² too low. So the least change is supported only for a change of metal. A single contact angle, fitted to all pairs, does better, at 0.60. Pairs that reacted in the laboratory were left out, though some are allowed here, such as Ti on MgO. The angle was not scored, and the height and the barrier are unchecked. Three pairs that were found later, on Y₂O₃ and BaTiO₃, were missed by 0.4 to 0.6 J/m², and leave those figures nearly as they are. Only 16 of the listed crystals were compared, so the rest are unchecked, as are films of Sb, Bi and compounds.", "properties": {"work of adhesion": {"bar": "missed, with an error in a change of 0.73 J/m² where at most 0.45 was allowed, and 73% of signs right where 80% were needed", "least_change_taken_as_resolved": "0.8 J/m²"}}, "failed": {"a work of adhesion's change between two substrates": "an error in a change of 0.68 J/m², against a bar of 0.45 and 0.60 for predicting no change"}}, "warnings": ["A barrier below about 1 eV may be no barrier at all, since r²SCAN's Fermi level stops near its own conduction edge, which lies up to 0.8 eV below HSE06's.", "There is no Hubbard U, and no spin unless the metal is a magnet, so electrons that pass to the oxide's cations are poorly described."], "caution": "Some of these results are doubtful; see the notes after them.", "work_of_adhesion_J_per_m2": 0.53, "work_to_part_J_per_m2": 1.47, "work_to_part_before_sides_relax_J_per_m2": 2.17, "work_to_part_by_PET_MAD_J_per_m2": 1.47, "contact_angle_degrees": 0, "metal_surface_energy_J_per_m2": 0.26, "ceramic_surface_energy_mean_of_both_faces_J_per_m2": 1.43, "first_layer_above_highest_ceramic_atom_angstrom": 1.65, "first_layer_to_nearest_ceramic_atom": {"Na–Sr": {"least_angstrom": 3.53, "mean_angstrom": 3.9}, "Na–O": {"least_angstrom": 2.37, "mean_angstrom": 2.61}, "Na–Ti": {"least_angstrom": 3.18, "mean_angstrom": 3.3}}, "in_the_top_angstrom_of_a_cell_of_the_bare_face": "2 O and 1 Ti", "area_angstrom2": 121.5, "film_principal_strains": [0.0691, 0.0079], "angle_as_laid_between_film_shortest_in_plane_bond_and_face_shortest_repeat_degrees": 26.6, "k_mesh": [3, 3, 1], "electron_barrier_with_HSE06_edges_eV": -0.16, "ceramic_HSE06_gap_on_its_mesh_eV": 3.36, "barrier_range_over_the_middle_atoms_eV": 0.75, "barrier_definition": "The bulk's HSE06 conduction edge, lined up on the electrostatic potential at the slab's middle atoms, less the slab's r²SCAN+rVV10 Fermi level. The range is the span of those atoms' line-ups. That span is between single sites of a thin, relaxed slab, and isn't the mean's error. In 173 test designs the innermost atoms alone moved the mean by at most about 0.25 eV.", "bulk_HSE06_and_r2SCAN_edges_seconds_on_16_CPUs": 19, "structure_relaxed_by_PET_MAD": {"cell_angstrom": [[7.794, 7.794, 0.0], [-7.794, 7.794, 0.0], [0.0, 0.0, 31.52]], "elements": ["Sr", "Sr", "Sr", "Sr", "Sr", "Sr", "Sr", "Sr", "O", "O", "O", "O", "O", "O", "O", "O", "Ti", "Ti", "Ti", "Ti", "Ti", "Ti", "Ti", "Ti", "O", "O", "O", "O", "O", "O", "O", "O", "O", "O", "O", "O", "O", "O", "O", "O", "Sr", "Sr", "Sr", "Sr", "Sr", "Sr", "Sr", "Sr", "O", "O", "O", "O", "O", "O", "O", "O", "Ti", "Ti", "Ti", "Ti", "Ti", "Ti", "Ti", "Ti", "O", "O", "O", "O", "O", "O", "O", "O", "O", "O", "O", "O", "O", "O", "O", "O", "Sr", "Sr", "Sr", "Sr", "Sr", "Sr", "Sr", "Sr", "O", "O", "O", "O", "O", "O", "O", "O", "Ti", "Ti", "Ti", "Ti", "Ti", "Ti", "Ti", "Ti", "O", "O", "O", "O", "O", "O", "O", "O", "O", "O", "O", "O", "O", "O", "O", "O", "Na", "Na", "Na", "Na", "Na", "Na", "Na", "Na", "Na", "Na", "Na", "Na", "Na", "Na", "Na", "Na", "Na", "Na", "Na", "Na", "Na", "Na", "Na", "Na", "Na", "Na", "Na", "Na", "Na", "Na", "Na", "Na", "Na", "Na", "Na", "Na"], "positions_angstrom": [[-3.896, 3.898, 5.688], [-3.896, 7.795, 5.688], [-7.793, 7.795, 5.688], [0.001, 3.898, 5.688], [0.001, 7.795, 5.688], [0.001, 11.692, 5.688], [-3.896, 11.692, 5.688], [3.898, 7.795, 5.688], [-1.949, 5.846, 5.5], [-1.949, 9.743, 5.5], [1.948, 1.948, 5.5], [1.948, 5.846, 5.5], [1.948, 9.743, 5.5], [1.948, 13.64, 5.5], [5.845, 5.846, 5.5], [5.845, 9.743, 5.5], [-1.947, 5.846, 7.4], [-1.947, 9.743, 7.4], [-5.844, 9.743, 7.4], [1.95, 5.846, 7.4], [1.95, 9.743, 7.4], [-5.844, 5.846, 7.4], [-1.947, 13.64, 7.4], [-1.947, 1.949, 7.4], [-3.897, 5.846, 7.446], [-3.897, 9.743, 7.446], [0.0, 1.949, 7.446], [0.0, 5.846, 7.446], [0.0, 9.743, 7.446], [0.0, 13.64, 7.446], [3.897, 5.846, 7.446], [3.897, 9.743, 7.446], [-1.947, 3.897, 7.447], [-1.947, 7.794, 7.447], [-5.844, 7.794, 7.447], [1.95, 3.897, 7.447], [1.95, 7.794, 7.447], [1.95, 11.691, 7.447], [-1.947, 11.691, 7.447], [5.847, 7.794, 7.447], [-3.897, 3.897, 9.417], [-3.897, 7.794, 9.417], [0.0, 0.0, 9.417], [0.0, 3.897, 9.417], [-0.0, 7.794, 9.417], [0.0, 11.691, 9.417], [3.897, 3.897, 9.417], [3.897, 7.794, 9.417], [-1.949, 5.846, 9.417], [-1.949, 9.743, 9.417], [1.948, 1.948, 9.417], [1.948, 5.846, 9.417], [1.948, 9.743, 9.417], [-5.846, 5.846, 9.417], [5.846, 5.846, 9.417], [-1.949, 1.948, 9.417], [-1.95, 5.845, 11.305], [-1.951, 9.742, 11.303], [1.948, 1.948, 11.303], [1.947, 5.844, 11.304], [1.947, 9.742, 11.303], [-5.847, 5.846, 11.304], [5.844, 5.846, 11.304], [-1.95, 1.948, 11.303], [-3.894, 5.845, 11.417], [-3.895, 9.743, 11.411], [0.004, 1.948, 11.416], [0.002, 5.845, 11.415], [0.001, 9.742, 11.415], [0.003, 13.64, 11.414], [3.9, 5.844, 11.416], [3.901, 9.743, 11.411], [-1.943, 3.898, 11.415], [-1.944, 7.794, 11.416], [-5.841, 7.795, 11.413], [1.953, 3.896, 11.414], [1.953, 7.792, 11.415], [1.953, 11.693, 11.414], [-1.943, 11.691, 11.415], [5.85, 7.794, 11.413], [3.897, 11.693, 13.286], [-3.895, 7.793, 13.29], [0.003, 15.59, 13.292], [-0.001, 3.898, 13.292], [-0.001, 7.793, 13.286], [-0.001, 11.692, 13.29], [-3.898, 11.692, 13.292], [3.897, 7.793, 13.292], [-1.945, 5.844, 13.396], [-1.956, 9.744, 13.39], [1.957, 1.948, 13.398], [1.952, 5.836, 13.392], [1.954, 9.742, 13.379], [1.95, 13.65, 13.392], [5.85, 5.846, 13.393], [5.853, 9.741, 13.389], [-1.948, 5.845, 15.219], [-1.953, 9.742, 15.204], [-5.842, 9.742, 15.214], [1.948, 5.84, 15.209], [1.949, 9.742, 15.19], [1.951, 13.644, 15.208], [-1.946, 13.639, 15.206], [5.85, 9.743, 15.203], [-3.892, 5.848, 15.452], [-3.892, 9.746, 15.467], [0.006, 1.95, 15.454], [0.005, 5.844, 15.452], [0.005, 9.744, 15.432], [0.006, 13.64, 15.454], [3.902, 5.848, 15.453], [3.901, 9.742, 15.434], [-1.94, 3.897, 15.452], [-1.947, 7.796, 15.452], [-5.843, 7.797, 15.467], [1.96, 3.897, 15.468], [1.951, 7.794, 15.434], [1.958, 11.693, 15.434], [-1.94, 11.693, 15.455], [5.848, 7.796, 15.453], [5.856, 13.601, 19.38], [3.898, 11.668, 16.787], [11.674, 15.604, 16.808], [3.878, 15.6, 16.847], [0.03, 11.675, 16.808], [7.798, 15.61, 16.788], [7.821, 11.675, 16.839], [-0.033, 15.573, 16.845], [3.94, 19.509, 16.851], [8.99, 14.157, 19.9], [6.008, 10.237, 19.986], [4.675, 6.964, 20.173], [5.635, 16.937, 20.042], [2.711, 13.125, 19.917], [1.958, 9.732, 19.993], [2.798, 19.001, 20.224], [1.045, 16.007, 20.234], [-0.781, 12.406, 20.201], [5.844, 13.551, 23.043], [4.112, 10.087, 23.043], [10.174, 14.417, 23.043], [3.246, 16.149, 23.043], [1.514, 12.685, 23.043], [7.576, 17.015, 23.043], [8.442, 10.953, 23.043], [-1.084, 15.283, 23.043], [4.978, 19.613, 23.043], [8.009, 13.984, 26.02], [6.277, 10.52, 26.02], [4.545, 7.056, 26.02], [5.411, 16.582, 26.02], [3.679, 13.118, 26.02], [1.947, 9.654, 26.02], [2.813, 19.18, 26.02], [1.081, 15.716, 26.02], [-0.651, 12.252, 26.02]]}, "structure_relaxed_by_DFT": {"cell_angstrom": [[7.794, 7.794, 0.0], [-7.794, 7.794, 0.0], [0.0, 0.0, 31.52]], "elements": ["Sr", "Sr", "Sr", "Sr", "Sr", "Sr", "Sr", "Sr", "O", "O", "O", "O", "O", "O", "O", "O", "Ti", "Ti", "Ti", "Ti", "Ti", "Ti", "Ti", "Ti", "O", "O", "O", "O", "O", "O", "O", "O", "O", "O", "O", "O", "O", "O", "O", "O", "Sr", "Sr", "Sr", "Sr", "Sr", "Sr", "Sr", "Sr", "O", "O", "O", "O", "O", "O", "O", "O", "Ti", "Ti", "Ti", "Ti", "Ti", "Ti", "Ti", "Ti", "O", "O", "O", "O", "O", "O", "O", "O", "O", "O", "O", "O", "O", "O", "O", "O", "Sr", "Sr", "Sr", "Sr", "Sr", "Sr", "Sr", "Sr", "O", "O", "O", "O", "O", "O", "O", "O", "Ti", "Ti", "Ti", "Ti", "Ti", "Ti", "Ti", "Ti", "O", "O", "O", "O", "O", "O", "O", "O", "O", "O", "O", "O", "O", "O", "O", "O", "Na", "Na", "Na", "Na", "Na", "Na", "Na", "Na", "Na", "Na", "Na", "Na", "Na", "Na", "Na", "Na", "Na", "Na", "Na", "Na", "Na", "Na", "Na", "Na", "Na", "Na", "Na", "Na", "Na", "Na", "Na", "Na", "Na", "Na", "Na", "Na"], "positions_angstrom": [[-3.896, 3.898, 5.688], [-3.896, 7.795, 5.688], [-7.793, 7.795, 5.688], [0.001, 3.898, 5.688], [0.001, 7.795, 5.688], [0.001, 11.692, 5.688], [-3.896, 11.692, 5.688], [3.898, 7.795, 5.688], [-1.949, 5.846, 5.5], [-1.949, 9.743, 5.5], [1.948, 1.948, 5.5], [1.948, 5.846, 5.5], [1.948, 9.743, 5.5], [1.948, 13.64, 5.5], [5.845, 5.846, 5.5], [5.845, 9.743, 5.5], [-1.947, 5.846, 7.4], [-1.947, 9.743, 7.4], [-5.844, 9.743, 7.4], [1.95, 5.846, 7.4], [1.95, 9.743, 7.4], [-5.844, 5.846, 7.4], [-1.947, 13.64, 7.4], [-1.947, 1.949, 7.4], [-3.897, 5.846, 7.446], [-3.897, 9.743, 7.446], [0.0, 1.949, 7.446], [0.0, 5.846, 7.446], [0.0, 9.743, 7.446], [0.0, 13.64, 7.446], [3.897, 5.846, 7.446], [3.897, 9.743, 7.446], [-1.947, 3.897, 7.447], [-1.947, 7.794, 7.447], [-5.844, 7.794, 7.447], [1.95, 3.897, 7.447], [1.95, 7.794, 7.447], [1.95, 11.691, 7.447], [-1.947, 11.691, 7.447], [5.847, 7.794, 7.447], [-3.897, 3.897, 9.417], [-3.897, 7.794, 9.417], [0.0, 0.0, 9.417], [0.0, 3.897, 9.417], [0.0, 7.794, 9.417], [0.0, 11.691, 9.417], [3.897, 3.897, 9.417], [3.897, 7.794, 9.417], [-1.949, 5.846, 9.417], [-1.949, 9.743, 9.417], [1.948, 1.948, 9.417], [1.948, 5.846, 9.417], [1.948, 9.743, 9.417], [-5.846, 5.846, 9.417], [5.846, 5.846, 9.417], [-1.949, 1.948, 9.417], [-1.947, 5.845, 11.3], [-1.948, 9.743, 11.297], [1.95, 1.948, 11.296], [1.949, 5.845, 11.297], [1.95, 9.742, 11.298], [-5.844, 5.846, 11.297], [5.847, 5.845, 11.294], [-1.947, 1.948, 11.298], [-3.899, 5.845, 11.415], [-3.899, 9.743, 11.414], [-0.0, 1.948, 11.414], [-0.001, 5.845, 11.415], [-0.002, 9.743, 11.415], [-0.002, 13.64, 11.412], [3.896, 5.845, 11.413], [3.896, 9.742, 11.415], [-1.95, 3.896, 11.416], [-1.951, 7.795, 11.416], [-5.848, 7.795, 11.414], [1.947, 3.896, 11.415], [1.947, 7.794, 11.415], [1.946, 11.692, 11.415], [-1.95, 11.692, 11.412], [5.844, 7.793, 11.413], [3.9, 11.694, 13.264], [-3.894, 7.79, 13.266], [0.002, 15.588, 13.258], [-0.003, 3.9, 13.266], [-0.003, 7.79, 13.263], [0.001, 11.692, 13.258], [-3.899, 11.692, 13.257], [3.896, 7.793, 13.259], [-1.949, 5.846, 13.391], [-1.955, 9.753, 13.394], [1.951, 1.948, 13.399], [1.955, 5.841, 13.393], [1.947, 9.742, 13.39], [1.941, 13.646, 13.393], [5.846, 5.845, 13.394], [5.85, 9.732, 13.393], [-1.948, 5.845, 15.197], [-1.952, 9.744, 15.193], [-5.845, 9.742, 15.196], [1.948, 5.845, 15.193], [1.948, 9.742, 15.188], [1.949, 13.641, 15.193], [-1.948, 13.64, 15.191], [5.849, 9.741, 15.191], [-3.9, 5.845, 15.418], [-3.898, 9.744, 15.452], [0.002, 1.946, 15.445], [0.002, 5.845, 15.418], [-0.001, 9.745, 15.435], [-0.002, 13.637, 15.441], [3.899, 5.848, 15.438], [3.897, 9.74, 15.431], [-1.946, 3.891, 15.419], [-1.952, 7.799, 15.421], [-5.847, 7.794, 15.447], [1.95, 3.896, 15.445], [1.946, 7.795, 15.429], [1.951, 11.69, 15.429], [-1.948, 11.694, 15.449], [5.845, 7.79, 15.446], [5.864, 13.591, 19.478], [3.906, 11.68, 16.79], [11.675, 15.596, 16.799], [3.886, 15.583, 16.825], [0.018, 11.685, 16.801], [7.784, 15.597, 16.792], [7.805, 11.691, 16.822], [-0.014, 15.575, 16.812], [3.907, 19.501, 16.809], [8.944, 14.134, 19.906], [6.0, 10.279, 20.002], [4.624, 6.957, 20.172], [5.646, 16.905, 20.009], [2.766, 13.145, 19.928], [1.958, 9.731, 19.93], [2.824, 19.01, 20.17], [1.018, 15.988, 20.189], [-0.722, 12.416, 20.187], [5.844, 13.551, 23.02], [4.112, 10.087, 23.02], [10.174, 14.417, 23.02], [3.246, 16.149, 23.02], [1.514, 12.685, 23.02], [7.576, 17.015, 23.02], [8.442, 10.953, 23.02], [-1.084, 15.283, 23.02], [4.978, 19.614, 23.02], [8.009, 13.984, 25.996], [6.277, 10.52, 25.996], [4.545, 7.056, 25.996], [5.411, 16.582, 25.996], [3.679, 13.118, 25.996], [1.947, 9.654, 25.996], [2.813, 19.18, 25.996], [1.081, 15.716, 25.996], [-0.651, 12.252, 25.996]]}, "work_of_adhesion_is_capped": "The calculated work to part is larger than the metal's own work of cohesion, so the work of adhesion is the latter. The work to part is the interface's, and a margin of under about 0.1 J/m² doesn't settle which would break first.", "notes_on_the_results": {"known_limit": "The work to part is the strained film's, while the metal's surface energy is the unstrained one. The contact angle, the cap on the work of adhesion and any interface energy therefore mix the two, and may be biased where the strain changes the film's area by over 5%, as it does in this cell. The size of that bias wasn't calculated. The size of a negative barrier is unsure. Such a value says only that this method finds no barrier, with r²SCAN+rVV10's Fermi level above even HSE06's bulk conduction edge. Electrons can then enter the ceramic and bend its bands over 1 to 3 nm, so the value depends on the depth at which it's read, which here is the middle of a thin slab. On TiO₂ and titanates, and less so on NaTaO₃ and WO₃, a negative value may come more from the line-up than from bending, as it depends on which atoms place the edge. Which atoms place the edge correctly wasn't established.", "warnings": ["The first layer's atoms have moved sideways against one another by 1.3 Å in rms, so that layer has turned or rearranged under the rest of the film, and the results are for that structure. In PET-MAD this placing takes 1.47 J/m² to part, against a median of 1.47 for all 16.", "The ceramic's highest atom, from which the height is taken, is one O that stands 0.21 Å higher than the top of the bare face. It needn't have risen alone.", "Relaxed from where they part, the two sides would give 1.55 J/m². The work to part is less, since a side lies lower when it's relaxed as it was first made.", "In every placing that PET-MAD tried, some atom left its layer, so this interface is not abrupt."]}, "run_times": ["search of a film's placings with PET-MAD (156 atoms): 206 s on 16 vCPUs (AMD EPYC).", "r²SCAN+rVV10 relaxation of a slab, 5 runs (36 to 156 atoms): 16 to 936 s each on 16 vCPUs (AMD EPYC, Intel Xeon).", "r²SCAN+rVV10 levels of a slab (156 atoms): 249 s on 16 vCPUs (AMD EPYC)."]}